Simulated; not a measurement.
{"formula": "La2N", "space_group": "R-3m", "property": "relaxed structure and formation energy", "method": {"name": "r²SCAN+rVV10", "program": "dft", "known_error": "On layered crystals in our tests, it missed measured formation enthalpies by 0.08 eV per atom and volumes by 1.9% on average. Its competing phases and elements may have used any of our builds. Put on one zero, their energies agreed within 0.13 meV per atom in nine of ten, but about one magnetic run in fifty ended in another state."}, "notes": ["A learned potential took the relaxation's first steps, and DFT finished it. No distortion of lower symmetry was looked for, except any that an order of spins or orbitals brings, so the crystal may be unstable against one.", "The hull is built from a list of measured and predicted phases of these elements, in the same method. Most of those were relaxed by a learned potential and then loosely by DFT, which in a few left the potential's cell as it was.", "The states at the Fermi level are averaged over about 0.1 eV.", "The formation energy is relative to double hcp La and N₂ molecules.", "Our list of phases has no other structure of this formula, so none was compared.", "r²SCAN+rVV10 can give a metal moments that are too large, or that the real one lacks, and can choose the wrong order."], "values": {"formation_energy_eV_per_atom": -1.052, "energy_above_hull_meV_per_atom": 27, "cohesive_energy_eV_per_atom": 5.47, "band_gap_eV": 0.0, "states_at_fermi_level_per_eV_per_atom": 0.32, "unenhanced_sommerfeld_coefficient_mJ_per_K2_per_mol_of_atoms": 0.75, "density_g_per_cm3": 6.19, "volume_Å3_per_atom": 26.09, "magnetic_order": "ferromagnetic", "kind_of_order_is_decided_in_this_method": true, "net_moment_μB_per_formula_unit": 0.87, "dimensions_of_bonding": 2, "is_polar": false, "nearest_neighbours_Å": {"La–N": 2.57}, "neighbours": {"La": "3 N at 2.57 Å and 9 La (3 at 3.55 and 6 at 3.72 Å)", "N": "6 La at 2.57 Å [NLa₆ octahedron]"}, "lowest_mixture_of_other_formulas": [{"formula": "La4N3", "space_group": "R-3m", "share_of_atoms": 0.778, "formation_energy_eV_per_atom": -1.388, "structure_is_from": "OQMD"}, {"formula": "La", "share_of_atoms": 0.222}], "energy_above_that_mixture_meV_per_atom": 27}, "structure": {"cell": {"a": 3.718, "c": 19.615}, "sites": [["La", "6c", 0, 0, 0.2614], ["N", "3a", 0, 0, 0]], "relaxed_in": "r²SCAN+rVV10", "before_relaxation": {"source": "a calculated one from the Alexandria database", "space_group": "R-3m", "cell": {"a": 3.703, "c": 19.994}, "sites": [["La", "6c", 0, 0, 0.2629], ["N", "3a", 0, 0, 0]]}}, "notes_on_the_results": {"notes": ["Through its 3 N, La shares edges with 3 La, and corners with 9 La (La–N–La 93 to 180°).", "The strongest bonds, judged by their lengths, form layers, and the shortest contact between those is La–La at 4.29 Å.", "The relaxed crystal is itself among the listed phases, one from Alexandria.", "A distortion to a lower symmetry shifts atoms by up to 0.03 Å, which is averaged out in the structure that is given. Before that averaging, half of La has 3 N at 2.55 Å and half has 3 N at 2.59 Å."]}, "run_times": {"relaxation_and_ground_state": ["The learned potential PET-MAD, first guess at the structure, which DFT may not use (3 atoms): 13 s on 4 vCPUs (Intel Xeon).", "r²SCAN+rVV10 single point, 8 runs: from 4 s (3 atoms, 578 k-points, light settings) to 19 s (6 atoms, 289 k-points, spin-polarised, light settings) on 4 vCPUs (AMD EPYC), summing to 72 s.", "r²SCAN+rVV10 single point, 2 runs (6 atoms, 392 k-points, spin-polarised, light settings): 9 to 13 s each on 16 vCPUs (AMD EPYC).", "r²SCAN+rVV10 relaxation, 4 runs (3 atoms, 500 k-points): from 6 s (5 steps) to 32 s (spin-polarised, 5 steps) on 4 vCPUs (AMD EPYC), summing to 73 s.", "r²SCAN+rVV10 relaxation, 3 runs (3 atoms, 2,916 k-points): from 11 s (5 steps) to 45 s (spin-polarised, 5 steps) on 16 vCPUs (AMD EPYC), summing to 74 s.", "r²SCAN+rVV10 single point with band energies (3 atoms, 2,916 k-points, bands at 300 k-points, spin-polarised): 29 s on 16 vCPUs (AMD EPYC).", "Together these used 44 vCPU-minutes."]}}